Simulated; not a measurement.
{"material": "A free film of polar orthorhombic (Pca2₁) Hf0.5Zr0.5O2 with (001) faces, 6 layers of cations thick, in a 1×2 cell, at its crystal's own lattice, with 2 × (OH⁻ added on the polarisation's positive face and H⁺ added on its negative one) in the cell, doped with 1 × (2 Sm for Hf and 1 O vacancy) in the cell", "series": ["A free film of polar orthorhombic (Pca2₁) Hf0.5Zr0.5O2 with (001) faces, 6 layers of cations thick, in a 1×2 cell, at its crystal's own lattice, with 2 × (OH⁻ added on the polarisation's positive face and H⁺ added on its negative one) in the cell, doped with 1 × (a dopant's neutral group) in the cell. What changes is the dopant.", "A free film of a compound in the phase polar orthorhombic (Pca2₁) with (001) faces, 6 layers of cations thick, in a 1×2 cell, at its crystal's own lattice, with 2 × (OH⁻ added on the polarisation's positive face and H⁺ added on its negative one) in the cell, doped with 1 × (2 Sm for the host's cation and 1 O vacancy) in the cell. What changes is the compound.", "A free film of Hf0.5Zr0.5O2, 6 layers of cations thick, with 4 in each, at its crystal's own lattice, doped with 1 × (2 Sm for Hf and 1 O vacancy) in the cell. What changes is the phase and its face."], "method": "Plane-wave PAW DFT in VASP 6.6.1, with static nuclei and a 600 eV cutoff, on a neutral periodic film of Zr12Hf10Sm2O49H4 with 14 Å of vacuum and a dipole correction. It was cut from the crystal's r²SCAN+rVV10 structure (indexed on a cell of 5.249, 5.038 and 5.061 Å at 90.0°, 90.0° and 90.0°), with a face of 5.038 × 10.498 Å at 90.0°. Hf and Zr fill alternate planes, which cross the film. The 4f shell of Sm is held in the core. Energies are on a 2×1 k-mesh that is shifted off Γ. Levels are on a 2×1 one with Γ, which can miss a band's edge, and so are HSE06's energies, as differences from r²SCAN+rVV10's. One-shot HSE06 is HSE06's energy and levels on r²SCAN+rVV10's orbitals, without self-consistency. There is no vibrational energy, substrate or electrode. The cell has 24 cation sites, 4 in each layer, so the dopants aren't dilute. At each depth the learned potential PET-MAD, with an electrostatic term of ours, searched their sites and surroundings, from the undoped film's r²SCAN+rVV10 structure. The dopants stay in the named layers of cations, or for an anion beside them, and anything that only balances their charge may lie about a layer further. The middle is only 2 layers under a face's, so it isn't the bulk. It is both central layers, which dopants may share, so the sign of the vacuum's step there can depend on which the search took. The faces' water and hydroxyls start as in the undoped film. Their protons may move, and their O may be replaced or taken, but they weren't otherwise searched again. A vacancy is the undoped film's site that ends empty, so one at an adsorbed water's or hydroxyl's place means that this has filled the vacancy in the lattice. A dopant may also take a Zr's place, and that Zr then takes a nearby Hf's in its layer. r²SCAN+rVV10 relaxed the lowest few, with every atom free and steps from PET-MAD, and the other functionals' values are single points on the lowest that keeps the phase, or failing that the lowest. For the solution energy the undoped film takes up 2 cations of bixbyite Sm2O3 and gives off 2 cations of monoclinic HfO2. By our own mark, a doped film keeps its phase if the bonds of the half of its cations that lie furthest from the dopants are, as vectors, within 0.16 Å of the undoped film's on average.", "known_errors": ["r²SCAN+rVV10's segregation energies, against 4 estimated from annealed surfaces (Y in ZrO2 and Al2O3, Ca in MgO and Mg in Al2O3): 143% off on average (our mark is 50%), and 3 are too large in size; 4 of 4 have the right sign. This missed our marks. Their trends across dopants, and the solution energies, are unchecked.", "The crystals' ionisation energies in HSE06, one-shot or self-consistent, against 9 from photoemission on oxides and GaN: 7% off on average (our mark is 10%), and 3 are too large in size; the changes between them are 71% off (mark 50%), and 24 of 27 go the right way. This missed our marks.", "A search with twice the effort, from another seed, found a lower form, by over 0.05 eV a cell, in 3 of 35 of the dopants' depths that keep their phase. The largest gain was 1.05 eV a cell, or 70% of their mean solution energy.", "With hydrogen on the faces, the levels depend on which of several nearly tied arrangements is lowest. In 33 of our first 94 watered films with several forms, those within 0.1 eV of each other differed by over 0.5 eV in the vacuum's step, and by up to 1.9 eV, or 30% of an ionisation energy.", "In PBEsol, Quantum ESPRESSO's energies for each area differ from VASP's by 1.1% on average, in 82 of our bare films.", "On average over the 306 of our bare Hf0.5Zr0.5O2 films that had both, one-shot HSE06 differs from self-consistent HSE06 by 0.2% in the energy for each area, +0.05 eV (+0.6%) in the ionisation energy and +0.13 eV (+2.4%) in the gap.", "A dopant's own empty level may be further off. One-shot gaps are wider than self-consistent ones by 10% in TiO2, 32% in CeO2, and within 5% of them in our other compounds that had both.", "A doped film often has several nearly tied forms, and which is lowest can change the vacuum's step by 1 eV, or as much as its whole size."], "doubts": ["Some of these results are doubtful; see the notes after them."], "thickness_at_the_crystal's_density_nm": 1.52, "the_polarisation's_positive_face": "bottom", "segregation_energy_eV_per_Sm": {"about": "The film's energy with the dopants there, over that with them in its middle.", "in the top layer": {"r²SCAN+rVV10": -0.496, "r²SCAN": -0.438, "PBEsol": -0.4, "LDA": -0.459, "one-shot HSE06": -0.392, "methods_agree_on_the_sign": "yes"}, "in the bottom layer": {"r²SCAN+rVV10": -0.495, "r²SCAN": -0.45, "PBEsol": -0.35, "LDA": -0.368, "one-shot HSE06": -0.343, "methods_agree_on_the_sign": "yes"}}, "about_the_edges": "Against the vacuum beside each face. The film's own edges are its last filled and first empty levels, wherever in the film they lie.", "the_undoped_film's_own_edges_eV": {"r²SCAN+rVV10": {"top": {"ionisation_energy": 5.89, "electron_affinity": 1.69}, "bottom": {"ionisation_energy": 6.86, "electron_affinity": 2.65}, "gap": 4.21}, "one-shot HSE06": {"top": {"ionisation_energy": 6.64, "electron_affinity": 1.31}, "bottom": {"ionisation_energy": 7.61, "electron_affinity": 2.27}, "gap": 5.33}}, "about_the_sites": "Coordinations are Hoppe's effective ones, with their weighted bond lengths, and charges are Bader's. A vacancy's place is the undoped film's O site that is left over when the others are paired with the doped film's anions. Those often move so that two or more sites share the vacancy, and another of them, a few Å away, could then as well have been given.", "with_the_dopants": {"in the top layer": {"search": "PET-MAD relaxed 1554 starts, of which 0 left the phase, and r²SCAN+rVV10 relaxed 5. Of PET-MAD's starts, 19 came from the forms that like dopants or hosts take. The others ended +0.00, +0.10, +0.16 and +0.16 eV from this one.", "r²SCAN+rVV10_change_in_the_bonds_far_from_them_A": 0.01, "that_change_in_each_layer_from_the_top_A": [0.8, 0.31, 0.07, 0.02, 0.01, 0.0], "solution_energy_eV_per_Sm": {"r²SCAN+rVV10": -0.538, "r²SCAN": -0.485, "PBEsol": -0.509, "LDA": -0.612, "one-shot HSE06": -0.489, "methods_agree_on_the_sign": "yes"}, "change_from_the_undoped_film_in_the_top's_vacuum_over_the_bottom's_eV": {"r²SCAN+rVV10": 0.73, "r²SCAN": 0.73, "PBEsol": 0.71, "LDA": 0.73}, "the_film's_own_edges_eV": {"r²SCAN+rVV10": {"top": {"ionisation_energy": 6.54, "electron_affinity": 2.4}, "bottom": {"ionisation_energy": 6.78, "electron_affinity": 2.64}, "gap": 4.14}, "one-shot HSE06": {"top": {"ionisation_energy": 7.31, "electron_affinity": 1.95}, "bottom": {"ionisation_energy": 7.54, "electron_affinity": 2.19}, "gap": 5.35}}, "r²SCAN+rVV10_sites": [{"what": "Sm", "depth_under_the_top_layer_A": -0.14, "coordination": 5.8, "bond_A": 2.329, "bader_charge_e": 2.17}, {"what": "Sm", "depth_under_the_top_layer_A": -0.14, "distances_to_those_before_A": [3.52], "coordination": 4.9, "bond_A": 2.293, "bader_charge_e": 2.11}, {"what": "O vacancy", "depth_under_the_top_layer_A": -1.21, "distances_to_those_before_A": [4.37, 4.18]}]}, "in the middle": {"search": "PET-MAD relaxed 866 starts, of which 222 left the phase, and r²SCAN+rVV10 relaxed 7. Of PET-MAD's starts, 16 came from the forms that like dopants or hosts take. The others ended -0.07 (out of the phase), +0.09, +0.10, +0.20, +0.20 and +0.43 eV from this one.", "r²SCAN+rVV10_change_in_the_bonds_far_from_them_A": 0.15, "that_change_in_each_layer_from_the_top_A": [0.48, 0.51, 0.39, 0.19, 0.05, 0.04], "solution_energy_eV_per_Sm": {"r²SCAN+rVV10": -0.042, "r²SCAN": -0.048, "PBEsol": -0.109, "LDA": -0.153, "one-shot HSE06": -0.098, "methods_agree_on_the_sign": "yes"}, "change_from_the_undoped_film_in_the_top's_vacuum_over_the_bottom's_eV": {"r²SCAN+rVV10": 1.14, "r²SCAN": 1.14, "PBEsol": 1.08, "LDA": 1.1}, "the_film's_own_edges_eV": {"r²SCAN+rVV10": {"top": {"ionisation_energy": 6.98, "electron_affinity": 2.84}, "bottom": {"ionisation_energy": 6.8, "electron_affinity": 2.66}, "gap": 4.14}, "one-shot HSE06": {"top": {"ionisation_energy": 7.75, "electron_affinity": 2.4}, "bottom": {"ionisation_energy": 7.56, "electron_affinity": 2.21}, "gap": 5.35}}, "r²SCAN+rVV10_sites": [{"what": "Sm", "depth_under_the_top_layer_A": 4.96, "coordination": 5.9, "bond_A": 2.31, "bader_charge_e": 2.13}, {"what": "Sm", "depth_under_the_top_layer_A": 5.18, "distances_to_those_before_A": [3.51], "coordination": 5.9, "bond_A": 2.304, "bader_charge_e": 2.12}, {"what": "O vacancy", "depth_under_the_top_layer_A": 3.45, "distances_to_those_before_A": [1.85, 3.21]}]}, "in the bottom layer": {"search": "PET-MAD relaxed 1236 starts, of which 0 left the phase, and r²SCAN+rVV10 relaxed 3. Of PET-MAD's starts, 17 came from the forms that like dopants or hosts take. The others ended +0.00 and +0.01 eV from this one.", "r²SCAN+rVV10_change_in_the_bonds_far_from_them_A": 0.01, "that_change_in_each_layer_from_the_top_A": [0.0, 0.01, 0.02, 0.06, 0.21, 0.53], "solution_energy_eV_per_Sm": {"r²SCAN+rVV10": -0.537, "r²SCAN": -0.497, "PBEsol": -0.458, "LDA": -0.52, "one-shot HSE06": -0.44, "methods_agree_on_the_sign": "yes"}, "change_from_the_undoped_film_in_the_top's_vacuum_over_the_bottom's_eV": {"r²SCAN+rVV10": 0.27, "r²SCAN": 0.27, "PBEsol": 0.28, "LDA": 0.29}, "the_film's_own_edges_eV": {"r²SCAN+rVV10": {"top": {"ionisation_energy": 5.55, "electron_affinity": 1.68}, "bottom": {"ionisation_energy": 6.24, "electron_affinity": 2.37}, "gap": 3.87}, "one-shot HSE06": {"top": {"ionisation_energy": 6.32, "electron_affinity": 1.32}, "bottom": {"ionisation_energy": 7.01, "electron_affinity": 2.01}, "gap": 5.01}}, "r²SCAN+rVV10_sites": [{"what": "Sm", "depth_under_the_top_layer_A": 12.63, "coordination": 5.8, "bond_A": 2.345, "bader_charge_e": 2.15}, {"what": "Sm", "depth_under_the_top_layer_A": 12.8, "distances_to_those_before_A": [3.59], "coordination": 6.5, "bond_A": 2.403, "bader_charge_e": 2.17}, {"what": "O vacancy", "depth_under_the_top_layer_A": 13.98, "distances_to_those_before_A": [4.47, 1.81]}]}}, "r²SCAN+rVV10_structure_with_the_dopants_in_the_top_layer": {"cell_A": [[5.038, 0.0, 0.0], [-0.003, 10.498, 0.0], [0.0, 0.0, 30.6]], "fractional_positions": {"H": "0.4422 0.1839 0.7711; 0.6829 0.7896 0.7545; 0.6788 0.4556 0.2415; 0.2915 0.1785 0.2289", "O": "0.5477 0.8556 0.7518; 0.4010 0.1436 0.7437; 0.5000 0.4048 0.7339; 0.8694 0.6658 0.7164; 0.9327 0.1966 0.6778; 0.0994 0.9254 0.6771; 0.0862 0.4402 0.6724; 0.4531 0.1197 0.6559; 0.4846 0.6104 0.6542; 0.5665 0.8613 0.6539; 0.5442 0.3639 0.6505; 0.0765 0.8086 0.5935; 0.9248 0.5638 0.5934; 0.9369 0.0574 0.5924; 0.0826 0.3124 0.5916; 0.4677 0.1267 0.5730; 0.5349 0.8791 0.5710; 0.5479 0.3791 0.5708; 0.4532 0.6272 0.5704; 0.9215 0.1824 0.5106; 0.0792 0.4352 0.5106; 0.9179 0.6834 0.5102; 0.0719 0.9326 0.5086; 0.4574 0.1128 0.4899; 0.5436 0.3662 0.4894; 0.5435 0.8671 0.4884; 0.4593 0.6158 0.4884; 0.0815 0.3101 0.4313; 0.0932 0.8062 0.4286; 0.9181 0.5583 0.4278; 0.9219 0.0579 0.4277; 0.5357 0.3802 0.4079; 0.4529 0.1246 0.4078; 0.4576 0.6274 0.4047; 0.5522 0.8784 0.4041; 0.8888 0.1978 0.3533; 0.0820 0.9343 0.3503; 0.9233 0.6859 0.3488; 0.0711 0.4405 0.3486; 0.4262 0.1233 0.3268; 0.5269 0.3674 0.3262; 0.5426 0.8740 0.3187; 0.4623 0.6173 0.3178; 0.8640 0.0547 0.2834; 0.0513 0.3044 0.2711; 0.1153 0.8196 0.2664; 0.9239 0.5699 0.2635; 0.5265 0.3974 0.2430; 0.4150 0.1178 0.2414", "Sm": "0.2807 0.7503 0.7035; 0.7220 0.0105 0.7034", "Zr": "0.7326 0.4996 0.6947; 0.2939 0.2718 0.6938; 0.7466 0.2262 0.6138; 0.7161 0.7361 0.6092; 0.2731 0.2610 0.5310; 0.2631 0.7649 0.5290; 0.7318 0.2275 0.4482; 0.7394 0.7319 0.4472; 0.2525 0.2636 0.3688; 0.2902 0.7666 0.3640; 0.7991 0.7335 0.2895; 0.6971 0.2317 0.2836", "Hf": "0.2719 0.9762 0.6174; 0.2741 0.4805 0.6114; 0.7319 0.0146 0.5310; 0.7314 0.5116 0.5303; 0.2642 0.4817 0.4494; 0.2685 0.9790 0.4474; 0.7132 0.5101 0.3662; 0.7287 0.0211 0.3634; 0.2276 0.9930 0.2873; 0.2300 0.4669 0.2860"}}, "notes_on_the_results": {"doubts": ["With the host's own atoms put back, the film with the dopants in the top layer relaxes in PET-MAD to 1.09 eV over the undoped film, so its values probably include a lasting rearrangement of the host or its protons.", "The film with the dopants in the middle is only metastable. Another, in which the bonds far from them change by 0.46 Å, lies 0.07 eV a cell lower in r²SCAN+rVV10. No barrier towards the lower film was calculated, so this one may only rest on a shoulder on the way there.", "With the host's own atoms put back, the film with the dopants in the bottom layer relaxes in PET-MAD to 0.53 eV over the undoped film, so its values probably include a lasting rearrangement of the host or its protons.", "With the dopants in the middle, the bonds of a face's layer change by 0.48 Å, though the film passes our mark, so the values that count from it include that rearrangement.", "The undoped film may have such a lower form too, whether or not its own record has found one, so this doesn't show that the dopants cause it."]}, "run_times": ["a crystal's r²SCAN+rVV10 relaxation in VASP, with steps from PET-MAD, 2 runs (12 atoms): 219 to 473 s each on 16 vCPUs (AMD EPYC).", "a search of the faces with the learned potential PET-MAD, 4 runs (36 to 78 atoms): 232 to 714 s each on 16 vCPUs (AMD EPYC).", "a film's r²SCAN+rVV10 relaxation in VASP, with steps from PET-MAD, 28 runs (77 to 78 atoms): 699 to 3,109 s each on 16 vCPUs (AMD EPYC, Intel Xeon).", "a search of the dopants' sites with the learned potential PET-MAD, 16 runs (77 atoms): 333 to 1,333 s each on 32 vCPUs (AMD EPYC, Intel Xeon).", "a search of the dopants' sites with the learned potential PET-MAD, 11 runs (77 atoms): 66 to 159 s each on 8 vCPUs (AMD EPYC, Intel Xeon).", "a film's single points in VASP, in r²SCAN+rVV10, r²SCAN, PBEsol and the LDA, with Bader's charges by critic2, 4 runs (77 to 78 atoms): 1,830 to 2,444 s each on 16 vCPUs (AMD EPYC, Intel Xeon).", "a film's r²SCAN+rVV10 single point in VASP, as a triplet, 4 runs (77 to 78 atoms): 3,318 to 8,355 s each on 16 vCPUs (AMD EPYC, Intel Xeon).", "a film's one-shot HSE06 single point in VASP, after one in r²SCAN+rVV10, 4 runs (77 to 78 atoms): 653 to 729 s each on 32 vCPUs (AMD EPYC, Intel Xeon).", "a crystal's single points in VASP, in r²SCAN+rVV10, r²SCAN, PBEsol and the LDA, with Bader's charges by critic2 (24 atoms): 470 s on 8 vCPUs (AMD EPYC).", "a crystal's one-shot HSE06 single point in VASP, after one in r²SCAN+rVV10, 2 runs (24 to 40 atoms): 182 to 706 s each on 16 vCPUs (AMD EPYC, Intel Xeon).", "a crystal's r²SCAN+rVV10 relaxation in VASP, with steps from PET-MAD (40 atoms): 1,708 s on 32 vCPUs (AMD EPYC).", "a crystal's single points in VASP, in r²SCAN+rVV10, r²SCAN, PBEsol and the LDA, with Bader's charges by critic2 (40 atoms): 703 s on 32 vCPUs (Intel Xeon).", "a crystal's single points in VASP, in r²SCAN+rVV10, r²SCAN, PBEsol and the LDA, with Bader's charges by critic2 (12 atoms): 176 s on 16 vCPUs (AMD EPYC).", "a crystal's one-shot HSE06 single point in VASP, after one in r²SCAN+rVV10 (12 atoms): 135 s on 8 vCPUs (AMD EPYC)."]}